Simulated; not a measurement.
{"formula": "CoP", "space_group": "Pnma", "property": "the elastic constants, and the bulk, shear and Young's moduli", "method": {"name": "small strains, starting from the crystal as relaxed in OFR2", "program": "VASP 6.6.1", "run_in": "OFR2", "as_run": ["VASP strained the relaxed crystal, in OFR2."], "in_general": "The cell is strained slightly along each independent direction, its atoms are relaxed, and the elastic constants are read from the stresses, in the ground state's own method and magnetic order. The moduli are Hill's means for a dense polycrystal at 0 K. They say how a perfect crystal gives at first, and nothing of when it yields or breaks. Our DFT code, VASP or ABINIT gives the forces and stresses, and our own scripts fit the constants to them. Outside our DFT code they also relax the atoms, and they correct VASP's stress for its cutoff."}, "notes": ["VASP strained the relaxed crystal, in OFR2."], "values": {"bulk_modulus_in_GPa": 203, "shear_modulus_in_GPa": 118, "Young's_modulus_in_GPa": 296}, "structure": {"cell": {"a": 5.026, "b": 3.252, "c": 5.499}, "sites": [["Co", "4c", -0.0006, 0.25, 0.1972], ["P", "4c", 0.1926, 0.25, 0.5825]], "relaxed_in": "OFR2", "starting_structure": "a measured one from the Crystallography Open Database"}, "notes_on_the_results": {"notes": ["Elastic constants in GPa (atoms relaxed under strains of about 2%, x along a and y in the plane of a and b): C₁₁ = 369, C₁₂ = 138, C₁₃ = 125, C₂₂ = 324, C₂₃ = 136, C₃₃ = 340, C₄₄ = 120, C₅₅ = 140, C₆₆ = 121.", "A polycrystal, by Hill's mean: bulk modulus 203 GPa, shear modulus 118 GPa, Young's modulus 296 GPa, Poisson's ratio 0.26."]}, "run_times": {"this_calculation": ["The learned potential PET-OMat, finite-difference Hessian to precondition DFT's relaxation, 6 runs (8 atoms): 10 to 11 s each on 4 vCPUs (AMD EPYC), summing to 61 s.", "VASP, OFR2 relaxation in a fixed cell for the elastic constants, 6 runs (8 atoms, 3,822 k-points, 3 steps): 23 to 77 min each on 32 vCPUs, summing to 4.1 h.", "Together these used 132 vCPU-hours."]}}